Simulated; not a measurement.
{"molecule": "Nb(NMe2)5", "what": "The cross section and rate for the ionisation of pentakis(dimethylamido)niobium by electrons, with its polarisability, in the gas", "formula": "C10H30N5Nb", "ligands": {"NMe2": "dimethylamido"}, "about": "Each species is calculated as one molecule in vacuum, in its lowest form found. Molecules are chosen to fill series, and some have never been made.", "series": ["The ions of NbX5, in the gas", "The ions of Nb(NMe2)ₙ, in the gas"], "method": {"structure": "The lowest form found of the neutral, a singlet, from starts that the learned potential OrbMol-v2 proposed. It was relaxed in ωB97X-D3(BJ), in PySCF.", "cross_section": "The binary-encounter-Bethe (BEB) model of Kim and Rudd (Phys. Rev. A 50, 3954), a formula with no fitted constant, on the binding and kinetic energies of Hartree–Fock orbitals from PySCF 2.15.1. Those are in def2-TZVP. The level with the largest share (96%) of the orbital that ωB97X-D3(BJ)'s ion lacks is moved to ωB97M-V's vertical ionisation energy, as is any that lies above that, and the others keep Hartree–Fock's energies, which are often too deep. The rates depend strongly on those levels, so they're rougher than the peak. It's the total over all the ions that a collision gives, but leaves out excitation followed by autoionisation. Orbitals of like energies are listed together. Atoms beyond Ne have that basis uncontracted, and SBKJC core potentials, after Huo and Kim (Chem. Phys. Lett. 319, 576). Ionisation from those cores is left out.", "on_G₀W₀'s_levels": "The same sum, on ωB97X-D3(BJ)'s orbitals in that basis, with their binding energies from PySCF's G₀W₀ (density-fitted, by analytic continuation), and with no level moved. Each estimates a band of the photoelectron spectrum, without spin–orbit coupling, though beyond about 20 eV a real band often breaks up into satellites. Levels that DFT puts deeper than 40 eV only keep DFT's energies, and are marked so. A level's make-up is Löwdin's, in the free atoms' orbitals.", "dipole_and_polarisability": "ωB97M-V without its VV10 term, in PySCF, with all electrons in x2c-TZVPPall and diffuse functions. The polarisability is the electronic part alone, from the dipole in small static fields."}, "checks_against_measurements": ["On 1 measured peak cross section of a transition metal's compound, BEB on Hartree–Fock's levels is off by 0.30 Å² (2.0%), but that is too few to judge. BEB on G₀W₀'s levels is off by 9.7%.", "The rates, and the cross sections away from the peak, aren't checked.", "On 23 measured first photoelectron bands of transition metals' compounds (mostly closed shells), G₀W₀ is off by a mean of 0.25 eV (2.6%) and at most 0.7 eV, which passes the limit of 5% that was set beforehand. Their deeper levels aren't checked.", "On 16 measured polarisabilities (of hydrides, halides, three metallocenes and OsO4), ωB97M-V is off by a mean of 0.31 Å³ (3.6%), which passes the limit of 6% that was set beforehand, as do its trends. It had no case like this one, so this counts as unchecked."], "vertical_ionisation_energy_eV": {"ωB97M-V": 7.05, "PBE0-D3(BJ)": 6.67, "r²SCAN-D4": 6.4, "B2GP-PLYP-D3(BJ)": 6.91}, "Hartree–Fock_orbitals_[binding_eV,kinetic_eV,electrons]": [[8.5, 43.0, 4, "moved to the ionisation energy"], [9.3, 40.5, 2], [9.7, 40.2, 4], [11.6, 44.9, 2], [12.0, 43.1, 2], [12.5, 38.5, 2], [13.0, 41.1, 2], [13.5, 34.6, 10], [13.9, 32.9, 2], [14.2, 28.3, 6], [14.6, 27.1, 4], [15.6, 32.7, 6], [16.0, 31.6, 6], [16.4, 31.4, 4], [16.9, 29.9, 4], [17.1, 26.6, 6], [17.4, 26.5, 4], [22.1, 40.0, 6], [22.5, 39.3, 4], [25.4, 36.8, 8], [25.9, 36.5, 2], [31.6, 47.3, 8], [32.2, 45.9, 2], [47.4, 45.4, 6], [77.0, 31.2, 2], [305.8, 436.0, 20], [422.3, 601.9, 10]], "BEB_cross_section_Å²": {"8 eV": 0.469, "10 eV": 1.62, "12 eV": 3.29, "15 eV": 6.82, "20 eV": 15.8, "30 eV": 29.7, "50 eV": 41.4, "70 eV": 44.1, "100 eV": 43.2, "200 eV": 34.4, "500 eV": 20.3, "1000 eV": 12.3}, "its_peak": {"eV": 76, "Å²": 44.2}, "BEB_rate_coefficient_for_Maxwellian_electrons_m³_per_s": {"kT = 2 eV": {"value": 2.1e-15, "with_the_methods'_highest_and_lowest_ionisation_energies": [2.1e-15, 2.9e-15]}, "kT = 3 eV": {"value": 1.2e-14, "with_the_methods'_highest_and_lowest_ionisation_energies": [1.2e-14, 1.4e-14]}, "kT = 5 eV": {"value": 6.3e-14, "with_the_methods'_highest_and_lowest_ionisation_energies": [6.3e-14, 7e-14]}, "kT = 10 eV": {"value": 3.1e-13, "with_the_methods'_highest_and_lowest_ionisation_energies": [3.1e-13, 3.2e-13]}}, "on_G₀W₀'s_levels": {"G₀W₀_levels_[binding_eV,kinetic_eV,electrons,make-up]": [[7.2, 44.4, 4, "76% N 2p"], [8.1, 42.0, 2, "62% N 2p"], [8.5, 41.7, 4, "60% N 2p"], [10.1, 46.8, 2, "51% N 2p"], [10.5, 44.8, 2, "42% N 2p"], [11.1, 40.1, 2, "42% N 2p, 25% C 2p"], [11.4, 43.0, 2, "35% N 2p, 25% C 2p"], [12.0, 37.7, 2, "39% C 2p, 26% H 1s"], [12.4, 34.7, 8, "51% C 2p, 33% H 1s"], [12.9, 33.5, 2, "53% C 2p, 34% H 1s"], [13.2, 28.9, 6, "58% C 2p, 38% H 1s"], [13.6, 27.7, 4, "59% C 2p, 38% H 1s"], [14.3, 32.9, 6, "51% C 2p, 23% H 1s"], [14.6, 32.4, 8, "49% C 2p, 24% N 2p"], [15.0, 32.3, 4, "46% C 2p, 25% N 2p"], [15.3, 29.7, 2, "48% C 2p, 23% H 1s"], [15.5, 26.4, 8, "50% C 2p, 24% H 1s"], [15.8, 27.4, 2, "47% C 2p, 23% N 2p"], [19.4, 40.9, 8, "32% H 1s, 22% C 2p"], [19.7, 40.6, 2, "32% H 1s, 22% C 2s"], [22.3, 38.0, 8, "48% C 2s, 32% H 1s"], [22.6, 37.6, 2, "47% C 2s, 31% H 1s"], [26.6, 47.9, 8, "41% N 2s, 27% C 2s"], [27.0, 46.3, 2, "42% N 2s, 26% C 2s"], [41.7, 45.1, 6, "95% Nb 4p", "DFT's"], [67.0, 31.2, 2, "95% Nb 4s", "DFT's"], [279.8, 435.5, 20, "99% C 1s", "DFT's"], [391.3, 601.4, 10, "100% N 1s", "DFT's"]], "BEB_cross_section_Å²": {"8 eV": 0.339, "10 eV": 2.14, "12 eV": 4.42, "15 eV": 9.67, "20 eV": 21.0, "30 eV": 36.9, "50 eV": 49.3, "70 eV": 51.7, "100 eV": 49.9, "200 eV": 39.3, "500 eV": 22.9, "1000 eV": 13.8}, "its_peak": {"eV": 72, "Å²": 51.7}, "BEB_rate_coefficient_for_Maxwellian_electrons_m³_per_s": {"kT = 2 eV": 2.6e-15, "kT = 3 eV": 1.6e-14, "kT = 5 eV": 8.3e-14, "kT = 10 eV": 3.9e-13}, "agreement": "Its first level, at 7.22 eV, is 2% above ωB97M-V's vertical ionisation energy. Its peak is 17% above that on Hartree–Fock's levels, and its rate at kT = 3 eV is 33% above theirs."}, "in_ωB97M-V": {"dipole_moment_D": 0.62, "mean_polarisability_Å³": 34.3}, "atoms_in_ωB97X-D3(BJ)_Å": "Nb 0.000 0.000 0.000; C -3.008 -0.683 0.337; N -1.989 0.120 -0.298; C -2.552 1.197 -1.085; H -3.725 -1.090 -0.404; H -3.602 -0.098 1.070; H -2.554 -1.529 0.873; H -3.176 0.796 -1.909; H -1.759 1.811 -1.535; H -3.195 1.874 -0.487; C 1.147 -0.216 2.875; N 1.317 -0.444 1.459; C 2.505 -1.219 1.168; H 0.274 0.428 3.060; H 0.992 -1.163 3.434; H 2.037 0.274 3.318; H 2.507 -2.205 1.674; H 3.415 -0.680 1.498; H 2.598 -1.404 0.089; C -1.289 2.414 1.614; N -0.189 1.816 0.891; C 1.041 2.555 1.133; H -2.195 1.803 1.513; H -1.061 2.506 2.696; H -1.513 3.435 1.248; H 1.884 2.109 0.585; H 0.937 3.606 0.802; H 1.312 2.571 2.207; C -0.888 -2.480 -1.395; N -0.212 -2.011 -0.196; C -0.091 -3.081 0.769; H -0.983 -1.673 -2.136; H -0.321 -3.308 -1.865; H -1.906 -2.858 -1.179; H 0.562 -3.896 0.396; H -1.076 -3.539 0.993; H 0.327 -2.706 1.711; C 0.999 1.801 -2.240; N 0.965 0.466 -1.665; C 1.726 -0.483 -2.458; H 0.444 2.509 -1.611; H 0.551 1.811 -3.252; H 2.040 2.168 -2.333; H 2.794 -0.194 -2.511; H 1.343 -0.533 -3.496; H 1.664 -1.490 -2.024", "run_times": ["ωB97X-D3(BJ) relaxations of a neutral species, with its vibrations, and its single points in four functionals and with spin–orbit coupling, and its ions at that structure, its Hartree–Fock orbitals and its dipole in small fields, in PySCF (46 atoms): 3,424 s on 32 vCPUs (AMD EPYC).", "ωB97X-D3(BJ) single points of a neutral and its cation, with the neutral's Hartree–Fock orbitals and G0W0 levels, in PySCF (46 atoms): 2,204 s on 32 vCPUs (AMD EPYC)."]}